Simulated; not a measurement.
{"formula": "HfZr2S6", "space_group": "C2/m", "property": "large polarons", "method": {"name": "r²SCAN+rVV10, by Fröhlich's model and Feynman's solution of it, from the band masses, the Born charges and the vibrations at Γ, with the response to a field in r²SCAN", "program": "dft", "known_error": "In our tests on six simple semiconductors and halides, the electrons' coupling lay within 20% of the value that follows from measurements in five (listed by Devreese, arXiv:cond-mat/0004497) and was half of it in CuCl (whose measured phonon we took from memory), and holes, edges of d or f bands and compounds of Pb, Bi or Po weren't tested."}, "notes": ["Spin–orbit coupling is left out. Where an edge is made of the levels of Hf, other than s levels, it can change that carrier's mass severalfold, and the other values change with the mass.", "Masses are in electron masses, at the polar phonons' energy from each band edge, and α is the Fröhlich coupling. The model leaves out short-range forces, which can trap a carrier whatever its α.", "Here k is in the reciprocal vectors of the cell that is given.", "The remaining notes are on the crystal's structure and ground state.", "The gap in r²SCAN+rVV10 is typically 20 to 30% too narrow, by our tests."], "caution": "Some of these results are doubtful; see the notes after them.", "values": {"electron_frohlich_coupling": null, "electron_polaron_binding_meV": null, "electron_polaron_mass_m_e": null, "hole_frohlich_coupling": null, "hole_polaron_binding_meV": null, "hole_polaron_mass_m_e": null, "mean_longitudinal_polar_phonon_meV": 38}, "structure": {"cell": {"a": 13.339, "b": 3.659, "c": 8.639, "beta": 104.42}, "sites": [["Hf", "2a", 0, 0, 0], ["Zr", "4i", 0.3334, 0, 0.6676], ["S", "4i", 0.0283, 0, 0.3019], ["S", "4i", 0.3045, 0, 0.3626], ["S", "4i", 0.364, 0, 0.9728]], "relaxed_in": "r²SCAN+rVV10", "starting_structure": "a calculated one from the Alexandria database"}, "ground_state": {"method": "r²SCAN+rVV10", "program": "dft", "energy_above_hull_meV_per_atom": 1, "magnetic_order": "none"}, "notes_on_the_results": {"notes": ["ε∞ is 7.91 and ε₀ is 28.5, and 1/ε∞ − 1/ε₀, as a mean over directions, is 0.0864. The longitudinal polar modes that screen most lie between 30 and 43 meV.", "Electrons, at the zone-boundary point k = (0, 0, 0.5): the conductivity mass is 0.67, and α uses ⟨√m⟩² = 0.86. Summed over the polar modes, α is 1.53, and with a mean phonon of 37 meV the length √(ħ/2mω) is 10.9 Å. The polaron is bound by 58.0 meV, and its mass is 0.98. With the band's anisotropy, the coupling is taken to add to the polaron's mass as α = 1.97 would in a round band. By direction and band, the masses run from about 0.32 to 3.0 or more, so one mass stands for them only roughly. None of these numbers for the electrons counts as a value, since in r²SCAN+rVV10 another valley at the zone-boundary point k = (0.5, 0.5, 0), or a flat stretch of the band, lies within 0.05 eV of their edge, and the model leaves that out.", "Holes, at a point near k = (0.17, 0, 0.17): the conductivity mass is 0.84, and α uses ⟨√m⟩² = 1.2. Summed over the polar modes, α is 1.77, and with a mean phonon of 39 meV the length √(ħ/2mω) is 9.0 Å. The polaron is bound by 70.3 meV, and its mass is 1.5. With the band's anisotropy, the coupling is taken to add to the polaron's mass as α = 2.85 would in a round band. By direction and band, the masses run from about 0.31 to 4.9 or more, so one mass stands for them only roughly. None of these numbers for the holes counts as a value, since in r²SCAN+rVV10 another valley at a point near k = (0, 0.1, 0), or a flat stretch of the band, lies within 0.05 eV of their edge, and the model leaves that out.", "With so narrow a calculated gap, ε∞ and a light band's mass can be far off, and the polarons' values with them."]}, "run_times": {"this_property": ["r²SCAN+rVV10 finite-difference Γ-point phonons with their ground state (9 atoms, 120 k-points): 84 s on 16 vCPUs (AMD EPYC).", "r²SCAN DFPT permittivity and Born charges with their ground state (9 atoms, 120 k-points, further k-points of its own for the field's response): 29 s on 16 vCPUs (AMD EPYC).", "r²SCAN+rVV10 single point with band energies, 2 runs (9 atoms, 60 k-points): 7 s (bands at 105 k-points) and 8 s (bands at 197 k-points) on 16 vCPUs (AMD EPYC).", "r²SCAN+rVV10 single point with band energies, 5 runs (9 atoms, 60 k-points): from 8 s (bands at 1 k-point) to 12 s (bands at 15 k-points) on 4 vCPUs (AMD EPYC), summing to 51 s.", "Together these used 38 vCPU-minutes."]}}